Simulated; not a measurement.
{"formula": "Ba2MgGa", "space_group": "R3m", "property": "plasma frequency and Fermi velocity", "method": {"name": "r²SCAN+rVV10", "program": "The DFT code and BoltzTraP2 26.3.1", "known_error": "In our tests on 28 metals, its plasma frequencies missed the measured ones by 13% in the median and were mostly too high, most of all in the magnets Fe and FeSn, at 1.7 and 2.6 times the measured."}, "notes": ["BoltzTraP2 interpolated the bands from 484 irreducible k-points. The sums over the Fermi surface are at 300 K, without spin–orbit coupling. The plasma frequency is Drude's, unscreened. All electrons are taken to have one mean free path λ, which isn't calculated. Correlations that make electrons heavier are left out.", "These are the figures of the magnetic order that is given, and can change much with that order."], "caution": "The crystal's structure or ground state is in some doubt; see the notes after the results.", "structure": {"cell": {"a": 4.913, "c": 24.535}, "sites": [["Ba", "3a", 0, 0, 0], ["Ba", "3a", 0, 0, 0.1759], ["Mg", "3a", 0, 0, 0.4213], ["Ga", "3a", 0, 0, 0.7578]], "relaxed_in": "r²SCAN+rVV10", "starting_structure": "a calculated one from the Alexandria database"}, "values": {"plasma_frequency_eV": 0.56, "rms_fermi_velocity_1e5_m_per_s": 1.06, "resistivity_times_mean_free_path_1e-16_ohm_m2": 187, "lowest_plasma_frequency_eV": 0.38, "highest_plasma_frequency_eV": 0.63, "resistivity_times_mean_free_path_along_best_axis_1e-16_ohm_m2": 147, "resistivity_times_mean_free_path_along_worst_axis_1e-16_ohm_m2": 410}, "ground_state": {"method": "r²SCAN+rVV10", "program": "dft", "energy_above_hull_meV_per_atom": 86, "magnetic_order": "antiferromagnetic"}, "notes_on_the_results": {"notes": ["The plasma frequency is 0.63 eV in the ab plane and 0.38 along c, with a root mean square of 0.56. On their own k-mesh, these sums have 0.45 states per eV and atom at the Fermi level.", "The resistivity times λ is 147 × 10⁻¹⁶ Ω m² in the ab plane and 410 along c, with a harmonic mean of 187.", "The remaining notes are on the crystal's structure and ground state.", "The crystal lies 86 meV per atom above another structure of this formula, one from Alexandria in space group Cmcm.", "Only some starts reach its moments, and DFT often gives such a metal moments that the real one lacks, so this one's may not be real."]}, "run_times": {"this_property": ["r²SCAN+rVV10 single point with band energies, 7 runs (8 atoms, 675 k-points, spin-polarised): from 43 s (bands at 30 k-points) to 2.9 min (bands at 484 k-points) on 16 vCPUs (Intel Xeon), summing to 11 min.", "BoltzTraP2, band interpolation and Boltzmann transport, 4 runs (8 atoms): from 3 s (12 bands, 30 irreducible k-points) to 5 s (14 bands, 484 irreducible k-points) on 4 vCPUs (AMD EPYC), summing to 15 s.", "Together these used 2.9 vCPU-hours."]}}